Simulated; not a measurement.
{"formula": "TeO2", "space_group": "P4_12_12", "property": "Seebeck coefficient against doping and temperature", "of": {"carriers": "electrons"}, "method": {"name": "Boltzmann equation at a constant relaxation time, on HSE06's bands with spin–orbit coupling, as our own script fitted them to its levels and r²SCAN's", "program": "The DFT code and BoltzTraP2 26.3.1", "known_error": "In our only tests with gaps over 1 eV in r²SCAN, on three oxides and TiCoSb, whose gaps reach 2.2 eV, it fell short of all 14 measured coefficients, typically by a third."}, "notes": ["BoltzTraP2 interpolated the bands from 174 k-points that symmetry leaves distinct, and misses further points near the edges by about 1 meV.", "Each mass is that of one parabolic band with as many electrons and the same conductivity or Seebeck coefficient.", "The values without an axis are for grains of all orientations side by side.", "While one sign of carrier conducts, the coefficient depends on how the relaxation time changes with energy, and not on its length. The second set of values has scattering in proportion to the density of states, which in doped crystals missed measurements by more, nearly always falling short, and sometimes had the wrong sign.", "Doping only moves the Fermi level in the static crystal's bands, which is crude at 10²¹ per cm³. Phonon drag and polarons are left out, and whether the crystal can be so doped or so heated isn't calculated.", "The remaining notes are on the crystal's structure and ground state.", "The gap in r²SCAN is typically 20 to 30% too narrow, by our tests."], "caution": "Some of these results are doubtful; see the notes after them.", "values": {"net_doping_per_cm3": [1e+18, 1e+19, 1e+20, 1e+21], "seebeck_coefficient_microvolt_per_K": {"300 K": [-650, -452, -257, -92], "600 K": [-732, -533, -336, -148], "900 K": [-771, -573, -374, -179]}, "seebeck_coefficient_with_scattering_by_density_of_states_microvolt_per_K": {"300 K": [-604, -406, -213, -73], "600 K": [-695, -496, -301, -127], "900 K": [-745, -547, -350, -163]}, "seebeck_coefficient_by_axis_microvolt_per_K": {"a": {"300 K": [-639, -441, -246, -83], "600 K": [-716, -518, -321, -132], "900 K": [-751, -553, -355, -158]}, "c": {"300 K": [-675, -477, -281, -105], "600 K": [-756, -558, -360, -168], "900 K": [-796, -598, -400, -203]}}, "conductivity_over_relaxation_time_1e18_per_ohm_m_s": {"300 K": [0.018, 0.18, 1.8, 18], "600 K": [0.018, 0.18, 1.8, 17], "900 K": [0.017, 0.17, 1.7, 16]}, "conductivity_over_relaxation_time_by_axis_1e18_per_ohm_m_s": {"a": {"300 K": [0.018, 0.18, 1.8, 16], "600 K": [0.016, 0.16, 1.6, 14], "900 K": [0.014, 0.14, 1.4, 13]}, "c": {"300 K": [0.017, 0.17, 1.8, 22], "600 K": [0.021, 0.21, 2.1, 22], "900 K": [0.022, 0.22, 2.2, 23]}}, "fermi_level_above_the_conduction_band_bottom_eV": {"300 K": [-0.13, -0.07, -0.01, 0.1], "600 K": [-0.32, -0.2, -0.08, 0.08], "900 K": [-0.52, -0.34, -0.16, 0.05]}, "conductivity_mass_in_electron_masses": {"300 K": [1.6, 1.6, 1.6, 1.6], "600 K": [1.6, 1.6, 1.6, 1.6], "900 K": [1.7, 1.7, 1.7, 1.7]}, "seebeck_mass_in_electron_masses": {"300 K": [3.4, 3.4, 3.4, 3.3], "600 K": [3.2, 3.2, 3.1, 3.0], "900 K": [2.9, 2.9, 2.8, 2.7]}, "highest_power_factor_over_relaxation_time_1e10_W_per_m_K2_s": {"300 K": 16, "600 K": 38, "900 K": 53}, "doping_at_that_power_factor_per_cm3": {"300 K": 5e+20, "600 K": 9e+20, "900 K": 1e+21}, "seebeck_coefficient_at_that_power_factor_microvolt_per_K": {"300 K": -137, "600 K": -160, "900 K": -179}, "gap_of_these_bands_eV": 4.06}, "structure": {"cell": {"a": 4.845, "c": 7.7}, "sites": [["Te", "4a", 0.0299, 0.0299, 0], ["O", "8b", 0.1392, 0.2618, 0.1841]], "relaxed_in": "r²SCAN", "starting_structure": "a measured one from the Crystallography Open Database"}, "ground_state": {"method": "r²SCAN", "program": "dft", "energy_above_hull_meV_per_atom": 0, "magnetic_order": "none"}, "notes_on_the_results": {"notes": ["The bands are r²SCAN's, corrected by a fit to HSE06's own levels at 40 k-points. Near the edges the fit misses a point that is left out of it by about 4 meV, on average.", "The bands have a gap of 4.06 eV, against a gap of 3.34 eV in r²SCAN with spin–orbit coupling.", "Within 0.3 eV of their bottom, the conduction bands have minima at a point near k = (0.25, 0.24, 0.08) (4 valleys, with one spin) and at a point near k = (0.26, 0.26, 0) (4 valleys, with one spin, 0.02 eV higher). Here k is in the reciprocal axes of the conventional cell. Valleys with a barrier of under 15 meV between them count as one. Where the coupling parts the spins, a valley that is named for a point may lie beside it.", "The highest power factor is sought among the dopings of 10¹⁷ to 10²¹ per cm³ that give the coefficient the carriers' own sign, and leave the Fermi level within 0.5 eV of the gap. At 900 K it is still rising at one of those limits."]}, "run_times": {"this_property": ["r²SCAN+SOC single point with band energies, 5 runs (12 atoms, 75 k-points): from 17 s (bands at 32 k-points) to 58 s (bands at 69 k-points) on 16 vCPUs, summing to 3.0 min.", "r²SCAN+SOC single point with band energies (12 atoms, 75 k-points, bands at 3 k-points): 35 s on 4 vCPUs (AMD EPYC).", "Gaussian-process model of a hybrid's correction to the bands, 3 runs: 1 to 2 s each on 4 vCPUs (AMD EPYC), summing to 5 s.", "HSE06+SOC single point with band energies, 2 runs (12 atoms, 32 k-points, light settings): 4.5 min (bands at 12 k-points) and 9.1 min (bands at 18 k-points) on 16 vCPUs (AMD EPYC).", "BoltzTraP2, band interpolation and Boltzmann transport (12 atoms, 16 bands, 174 irreducible k-points): 6 s on 4 vCPUs (AMD EPYC).", "BoltzTraP2, band interpolation and search for valleys (12 atoms, 16 bands, 174 irreducible k-points): 3 s on 4 vCPUs (AMD EPYC).", "Together these used 4.5 vCPU-hours."]}}